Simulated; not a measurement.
{"formula": "C13H14ClN", "space_group": "P2_1", "property": "spin–orbit splittings at the band edges", "method": {"name": "r²SCAN with spin–orbit coupling", "program": "dft", "known_error": "In our tests on 11 semiconductors with no atom heavier than tellurium, r²SCAN's split-off energies were typically 5% under the measured ones (in Carrier and Wei, arXiv:cond-mat/0403409), while its gaps are usually too narrow, and its spin splittings have had only one test against measurement (Sakano et al., arXiv:1205.3005)."}, "notes": ["The bands, and so the gap, were made self-consistent with spin–orbit coupling, with no atom moved.", "The remaining notes are on the crystal's structure and ground state.", "In a crystal of molecules, the gap in r²SCAN+rVV10 was typically 35 to 45% narrower than by G₀W₀ in our tests."], "structure": {"cell": {"a": 10.215, "b": 5.318, "c": 10.526, "beta": 96.25}, "sites": [["C", "2a", 0.0167, 0, 0.3695], ["C", "2a", 0.1128, 0.892, 0.9288], ["C", "2a", 0.118, 0.1536, 0.3625], ["C", "2a", 0.1531, 0.9531, 0.0538], ["C", "2a", 0.1569, 0.0317, 0.8284], ["C", "2a", 0.2392, 0.2335, 0.8544], ["C", "2a", 0.2405, 0.1563, 0.0846], ["C", "2a", 0.2481, 0.0707, 0.3225], ["C", "2a", 0.2834, 0.3003, 0.9819], ["C", "2a", 0.2893, 0.2229, 0.2123], ["C", "2a", 0.3706, 0.5047, 0.0085], ["C", "2a", 0.3735, 0.4249, 0.2337], ["C", "2a", 0.4145, 0.5661, 0.1322], ["H", "2a", 0.0237, 0.8021, 0.3461], ["H", "2a", 0.048, 0.7326, 0.9079], ["H", "2a", 0.0773, 0.5653, 0.6042], ["H", "2a", 0.1113, 0.3526, 0.3851], ["H", "2a", 0.1174, 0.8406, 0.1286], ["H", "2a", 0.127, -0.0228, 0.7302], ["H", "2a", 0.2431, 0.8714, 0.297], ["H", "2a", 0.2728, 0.3444, 0.7778], ["H", "2a", 0.3384, 0.9385, 0.4972], ["H", "2a", 0.3413, 0.2565, 0.4861], ["H", "2a", 0.4009, 0.6136, 0.9294], ["H", "2a", 0.4109, 0.4778, 0.3304], ["H", "2a", 0.4452, 0.0809, 0.411], ["H", "2a", 0.481, 0.7231, 0.1529], ["N", "2a", 0.3495, 0.0891, 0.436], ["Cl", "2a", 0.3446, 0.5918, 0.5877]], "relaxed_in": "r²SCAN+rVV10", "starting_structure": "a measured one from the Crystallography Open Database"}, "values": {"r²SCAN_gap_without_the_coupling_eV": 2.95, "r²SCAN_gap_with_the_coupling_eV": 2.95, "valence_top_at": "Γ", "conduction_bottom_at": "Γ", "valence_spin_splitting_meV": 0, "valence_spin_splitting_coefficient_α_eV_Å": "under 0.05", "conduction_spin_splitting_meV": 0, "conduction_spin_splitting_coefficient_α_eV_Å": "under 0.05"}, "ground_state": {"method": "r²SCAN+rVV10", "program": "dft", "energy_above_hull_meV_per_atom": 162, "magnetic_order": "none"}, "notes_on_the_results": {"notes": ["Without the coupling, neither edge is a threefold level that lies clear of the other bands, so no split-off energy is given.", "Spins at the valence edge: the band's two branches lie within 1 meV of each other. Near Γ they have no splitting that is linear in k, or one with a coefficient under 0.05 eV Å.", "Spins at the conduction edge: the band's two branches lie within 1 meV of each other. Near Γ they have no splitting that is linear in k, or one with a coefficient under 0.05 eV Å."]}, "run_times": {"this_property": ["r²SCAN single point, 2 runs (58 atoms): 7 s (18 k-points) and 17 s (72 k-points) on 16 vCPUs (AMD EPYC).", "r²SCAN single point with band energies, 2 runs (58 atoms, 18 k-points): 10 s (bands at 5 k-points) and 26 s (bands at 66 k-points) on 16 vCPUs.", "r²SCAN+SOC single point with band energies (58 atoms, 18 k-points, with a search for the band edges over many further k-points): 1.7 min on 16 vCPUs (AMD EPYC).", "Together these used 43 vCPU-minutes."]}}